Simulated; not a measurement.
{"formula": "Hf2ZrPt4Sb4", "space_group": "I-42m", "property": "point defect", "of": {"defect": "As on Sb's site", "site": ["Sb", "4e", 0, 0, 0.2662]}, "method": {"name": "DD-RSH-CAM supercell at one k-point, with the atoms held where r²SCAN left them after a search in PBEsol, and corrected for its size", "program": "VASP 6.6.1, with our DFT code for the band gap and the permittivities, and pydefect 0.10.1 for the correction"}, "notes": ["An electron that might trap itself beside it wasn't sought. Only the nearest neighbours are listed, so longer bonds may be left out.", "The remaining notes are on the crystal's structure and ground state.", "The gap in r²SCAN is typically 20 to 30% too narrow, by our tests.", "With spin–orbit coupling a gap in r²SCAN is usually too narrow, so it needn't be nearer the real one than the gap without."], "values": {"host_band_gap_eV": 1.29, "stable_charges": [0], "transition_levels": []}, "structure": {"cell": {"a": 6.371, "c": 12.482}, "sites": [["Hf", "4d", 0, 0.5, 0.25], ["Zr", "2a", 0, 0, 0], ["Pt", "8i", 0.2358, 0.2358, 0.1321], ["Sb", "4c", 0, 0.5, 0], ["Sb", "4e", 0, 0, 0.2662]], "relaxed_in": "r²SCAN", "starting_structure": "a calculated one from the Open Quantum Materials Database"}, "ground_state": {"method": "r²SCAN", "program": "our DFT code", "energy_above_hull_meV_per_atom": 0, "magnetic_order": "none"}, "notes_on_the_results": {"notes": ["Charges from +2 to −2 were calculated, in a supercell of 55 atoms whose images lie 11.8 Å apart. There, at one mean-value k-point, away from Γ, VASP relaxed 16 defect structures with PBEsol, and then, with r²SCAN, the best at each charge that the defect held. A relaxation stops, often at its first step in the second functional, once it is predicted to gain under 4 meV more in the first or 8 meV in the second, and that gain is counted. One that runs out of steps may have up to 50 meV left. The size correction (after Kumagai and Oba) uses a static permittivity of 17.8 to 18.4 by axis. Of two sites it is on the one that is lowest at a charge of 0, by 0.07 eV in PBEsol. Its other charges were started only there, and on another site its levels may differ.", "VASP then ran DD-RSH-CAM on one of the defect's structures and on the perfect cell, with the atoms held. Those are the states that were stable in r²SCAN or might become so, and the hybrid hasn't tested any other charge. The valence-band top is the perfect cell's highest level, moved by r²SCAN's step from its k-point to the true top, and the gap of 1.3 eV is DD-RSH-CAM's by our DFT code. These values leave out spin–orbit coupling, which narrows the ground state's gap by 0.15 eV. DD-RSH-CAM's share of exact exchange falls from 100% at short range to 6% at long range, which is the inverse of the crystal's electronic permittivity, and is half way between at 0.4 Å. Where a band edge is made of d levels whose shell isn't full, DD-RSH-CAM's gap can be far too wide: by 1 to 3 eV in the monoxides from MnO to NiO (Liu et al., 2020, J. Phys.: Condens. Matter 32, 015502). In our tests it is 0.7 eV too wide in TiO₂, whose shell is empty, and in LiCoO₂, whose cobalt has no moment, it is 6.5 eV where HSE06 gives 4.2.", "The defect is neutral at every Fermi level, with no level found in the gap. No positive state was found to be stable in the gap. No negative state was found to be stable in the gap.", "Counting from the valence-band top, the study from r²SCAN's energies, in HSE06's gap of 1.5 eV, has no level in the gap.", "At a charge of 0, it has 4 Pt at 2.62 to 2.67 Å and 4 Hf at 3.16 Å, where Sb had 4 Pt at 2.70 Å and 4 Hf at 3.19 Å."], "on_the_method": {"known_error": "This sort of defect wasn't checked systematically, but donors' levels deeper than 0.1 eV were 0.4 eV from measured ones on average, and anion vacancies' 0.2 eV."}}, "run_times": {"this_property": ["Our DFT code, r²SCAN DFPT permittivity and Born charges with their ground state (11 atoms, 75 k-points, further k-points of its own for the field's response): 55 s on 16 vCPUs (AMD EPYC).", "Our DFT code, RPA@r²SCAN dielectric matrix at one q-point with its ground state (11 atoms, 4 k-points, 1,057 empty bands, 150 eV screening cutoff): 47 s on 16 vCPUs (Intel Xeon).", "Our DFT code, DD-RSH-CAM single point (11 atoms, 75 k-points): 93 s on 16 vCPUs (Intel Xeon).", "Our DFT code, DD-RSH-CAM's screened stand-in single point with band energies (11 atoms, 75 k-points, bands at 5 k-points): 9.7 min on 16 vCPUs (Intel Xeon).", "Our DFT code, r²SCAN single point (11 atoms, 36 k-points): 18 s on 4 vCPUs (Intel Xeon).", "Our DFT code, HSE06 single point with band energies (11 atoms, 75 k-points, bands at 5 k-points): 4.5 min on 16 vCPUs (Intel Xeon).", "Our DFT code, r²SCAN single point with band energies (11 atoms, 75 k-points, bands at 4 k-points): 11 s on 4 vCPUs (Intel Xeon).", "Our DFT code, r²SCAN DFPT Γ-point phonons, permittivity and Born charges with their ground state (11 atoms, 75 k-points, further k-points of its own for the field's response): 86 s on 16 vCPUs (AMD EPYC).", "pydefect, finite-size charge corrections, 13 runs: 1 to 2 s each on 4 vCPUs (AMD EPYC), summing to 23 s.", "Its runs, timed or not, include those on the perfect crystal, and the semilocal search for the defect's structures."]}}